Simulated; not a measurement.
{"formula": "Bi2S3", "space_group": "Pnma", "property": "the elastic constants, and the bulk, shear and Young's moduli", "method": {"name": "small strains, starting from the crystal as relaxed in r²SCAN+D4", "program": "our DFT code", "run_in": "r²SCAN+D4", "as_run": ["Our DFT code strained the relaxed crystal, in r²SCAN+D4."], "by_quantity": ["bulk modulus: r²SCAN+D4, Hill's mean"], "in_general": "The cell is strained slightly along each independent direction, its atoms are relaxed, and the elastic constants are read from the stresses, in the ground state's own method and magnetic order. The moduli are Hill's means for a dense polycrystal at 0 K. They say how a perfect crystal gives at first, and nothing of when it yields or breaks. Our DFT code, VASP or ABINIT gives the forces and stresses, and our own scripts fit the constants to them. Outside our DFT code they also relax the atoms, and they correct VASP's stress for its cutoff."}, "notes": ["Our DFT code strained the relaxed crystal, in r²SCAN+D4."], "caution": "Some of these results are doubtful; see the notes after them.", "values": {"bulk_modulus_in_GPa": 34, "shear_modulus_in_GPa": 17, "Young's_modulus_in_GPa": 45}, "structure": {"cell": {"a": 11.425, "b": 3.989, "c": 11.1}, "sites": [["Bi", "4c", 0.0151, 0.25, 0.1741], ["Bi", "4c", 0.3407, 0.25, 0.9671], ["S", "4c", 0.0487, 0.25, 0.6285], ["S", "4c", 0.2131, 0.25, 0.3074], ["S", "4c", 0.3785, 0.25, 0.5571]], "relaxed_in": "r²SCAN+D4", "starting_structure": "a measured one from the Crystallography Open Database"}, "notes_on_the_results": {"notes": ["Elastic constants in GPa (atoms relaxed under strains of about 1%, x along a and y in the plane of a and b): C₁₁ = 39.2, C₁₂ = 20.7, C₁₃ = 17.2, C₂₂ = 93.1, C₂₃ = 27.0, C₃₃ = 65.6, C₄₄ = 32.6, C₅₅ = 22.7, C₆₆ = 5.5.", "A polycrystal, by Hill's mean: bulk modulus 33.8 GPa, shear modulus 17.4 GPa, Young's modulus 44.6 GPa, Poisson's ratio 0.28. The crystal is so anisotropic that the mean is only a rough guide, since Reuss's and Voigt's bounds put the shear modulus between 13.9 and 21.0 GPa.", "A scan of these strained cells with the program dftd4 found no sharp step in D4."]}, "run_times": {"this_calculation": ["Our DFT code, r²SCAN+D4 relaxation in a fixed cell for the elastic constants, 7 runs (20 atoms, 40 k-points): from 17 s (3 steps) to 64 s (7 steps) on 16 vCPUs, summing to 4.9 min.", "dftd4, D4 dispersion coefficients under strain (20 atoms): 1 s on 4 vCPUs (AMD EPYC).", "Together these used 79 vCPU-minutes."]}}